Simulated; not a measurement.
{"formula": "RbAl3P6O20", "space_group": "C222_1", "property": "effective masses", "method": {"name": "r²SCAN without spin–orbit coupling or phonons, as the bare bands' conductivity masses, averaged over each edge's carriers at 300 K", "program": "The DFT code and BoltzTraP2 26.3.1", "known_error": "We have no test on bands as narrow as its holes', whose masses depend strongly on the functional, and whose real carriers often hop as small polarons, while in our tests the electrons' masses of 12 semiconductors were 8% off HSE06's."}, "notes": ["A carrier's mass is the harmonic mean over directions.", "The distance to the next band is the least at one k-point, among the states within 0.1 eV of the edge.", "Values are capped at 50 mₑ. A heavier mass is only rough, and the interpolation's noise can make it far too light.", "Coordinates of k are in the reciprocal axes of the conventional cell.", "The remaining notes are on the crystal's structure and ground state.", "The gap in r²SCAN is typically 20 to 30% too narrow, by our tests."], "structure": {"cell": {"a": 9.909, "b": 12.928, "c": 11.96}, "sites": [["Rb", "4a", 0.0231, 0, 0], ["Al", "4a", 0.6324, 0, 0], ["Al", "4b", 0, 0.2069, 0.25], ["Al", "4b", 0, 0.748, 0.25], ["P", "8c", 0.0531, 0.2939, 0.4889], ["P", "8c", 0.2299, 0.3642, 0.3176], ["P", "8c", 0.2361, 0.4318, 0.7767], ["O", "8c", 0.0113, 0.2108, 0.4076], ["O", "8c", 0.0348, 0.3903, 0.0164], ["O", "8c", 0.0737, 0.2525, 0.6042], ["O", "8c", 0.1216, 0.1452, 0.7975], ["O", "8c", 0.1271, 0.3529, 0.7861], ["O", "8c", 0.128, 0.1028, 0.238], ["O", "8c", 0.1363, 0.3079, 0.242], ["O", "8c", 0.1901, 0.484, 0.3162], ["O", "8c", 0.2004, 0.3351, 0.445], ["O", "8c", 0.2459, 0.4917, 0.8877]], "relaxed_in": "r²SCAN", "starting_structure": "a measured one from the Crystallography Open Database"}, "values": {"electron_mass_mₑ": 0.52, "electron_masses_by_direction_mₑ": {"along b": 0.52, "along a": 0.52, "along c": 0.53}, "electron_density_of_states_mass_mₑ": 0.52, "effective_density_of_conduction_states_at_300_K_per_cm3": 9.4e+18, "conduction_bottom_at": "Γ", "distance_to_the_next_conduction_band_eV": 0.95, "hole_mass_mₑ": 8.1, "hole_masses_by_direction_mₑ": {"along a": 2.8, "along c": "over 50", "along b": "over 50"}, "hole_density_of_states_mass_mₑ": 11, "effective_density_of_valence_states_at_300_K_per_cm3": 8.9e+20, "valence_top_at": "zone-boundary point k = (0, 1, 0)", "distance_to_the_next_valence_band_eV": 0.0}, "ground_state": {"method": "r²SCAN", "program": "dft", "energy_above_hull_meV_per_atom": 0, "magnetic_order": "none"}, "notes_on_the_results": {"notes": ["Holes, whose edge lies at the zone-boundary point k = (0, 1, 0): 2.83 mₑ along a, 68 along c and 320 along b, with a harmonic mean of 8.07. Their density-of-states mass, with all bands and valleys, is 10.8 mₑ. At the edge's own wavevector, the next band lies 0.04 eV lower. Among the states within 0.1 eV of the edge, that vertical distance falls to zero."]}, "run_times": {"this_property": ["r²SCAN single point with band energies, 5 runs (60 atoms, 16 k-points): from 36 s (bands at 24 k-points) to 4.7 min (bands at 320 k-points) on 16 vCPUs (AMD EPYC), summing to 12 min.", "BoltzTraP2, band interpolation and Boltzmann transport (60 atoms, 12 bands, 278 irreducible k-points): 6 s on 4 vCPUs (AMD EPYC).", "Together these used 3.2 vCPU-hours."]}}